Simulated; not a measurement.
{"formula": "ZnO", "space_group": "P6_3mc", "property": "relaxed structure and ground state", "method": {"name": "PBEsol", "program": "dft", "in_general": "The crystal is relaxed with density functional theory in a plane-wave PAW code, using PBEsol, a GGA functional, with spin. DFT starts from a learned potential's guess (PET-MAD or PET-OMat) where that lies near the starting structure, and from the starting structure too where the guess goes far. A few collinear magnetic orders are tried wherever a moment survives, and the relaxation keeps the starting symmetry unless such an order lowers it. All this is at 0 K, for perfectly ordered crystals, without zero-point energy, spin–orbit coupling, a Hubbard U or long-range dispersion forces."}, "values": {"volume_Å3_per_atom": 11.78, "density_g_per_cm3": 5.74, "formation_energy_eV_per_atom": -1.471, "band_gap_eV": 0.71, "least_direct_gap_eV": 0.71, "magnetic_order": "none"}, "structure": {"cell": {"a": 3.23, "c": 5.213}, "sites": [["Zn", "2b", "1/3", "2/3", 0], ["O", "2b", "1/3", "2/3", 0.379]], "relaxed_in": "PBEsol", "starting_structure": "a measured one from the Crystallography Open Database", "before_relaxation": {"space_group": "P6_3mc", "cell": {"a": 3.249, "c": 5.206}, "sites": [["Zn", "2b", "1/3", "2/3", 0], ["O", "2b", "1/3", "2/3", 0.379]]}}, "measured": ["Measured at 298 K: a = 3.249 Å and c = 5.206 Å (Schreyer et al., Journal of Applied Crystallography, 2014; COD 2300450). The relaxed volume is 1.0% smaller. In the measured cell, the relaxed fractional coordinates put every atom within 0.01 Å of its measured place."], "notes_on_the_results": {"notes": ["Relaxed ZnO: space group P6_3mc, 4 atoms in the primitive cell, 11.78 Å³ per atom, 5.74 g/cm³", "Neighbours: Zn has 4 O (3 at 1.97 and 1 at 1.98 Å) [ZnO₄ tetrahedron]. O has 4 Zn (3 at 1.97 and 1 at 1.98 Å). The shortest Zn–Zn distance is 3.20 Å.", "Formation energy: −1.471 eV per atom, from hcp Zn (space group P6_3/mmc) and O₂ molecules.", "Magnetism: no moments survive from a start with parallel spins.", "Band gap (PBEsol): 0.71 eV, direct, at Γ."]}, "run_times": {"this_calculation": ["PBEsol single point, 3 runs (4 atoms): from 2 s (1,008 k-points) to 3 s (1,152 k-points) on 4 vCPUs (Intel Xeon), summing to 8 s.", "PBEsol relaxation (4 atoms, 486 k-points, 5 steps): 5 s on 4 vCPUs (Intel Xeon).", "PBEsol single point with band energies, 2 runs (4 atoms, 600 k-points): 2 s (bands at 3 k-points) and 4 s (bands at 218 k-points) on 4 vCPUs (Intel Xeon).", "Together these used 76 vCPU-seconds."]}}